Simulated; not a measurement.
{"formula": "MgNiF6", "space_group": "R-3", "property": "spin–orbit splittings at the band edges", "method": {"name": "r²SCAN with spin–orbit coupling", "program": "dft", "known_error": "In our tests on 11 semiconductors with no atom heavier than tellurium, r²SCAN's split-off energies were typically 5% under the measured ones (in Carrier and Wei, arXiv:cond-mat/0403409), while its gaps are usually too narrow, and its spin splittings have had only one test against measurement (Sakano et al., arXiv:1205.3005)."}, "notes": ["The bands, and so the gap, were made self-consistent with spin–orbit coupling, with no atom moved.", "The crystal has an inversion, which with time reversal keeps every level twofold, so no band's spins are split.", "Coordinates of k are in the reciprocal axes of the conventional cell.", "The remaining notes are on the crystal's structure and ground state.", "In a compound of low-spin Fe, Co or Ni without moments, the gap in r²SCAN+U can be too wide as well as too narrow."], "structure": {"cell": {"a": 4.831, "c": 13.021}, "sites": [["Mg", "3a", 0, 0, 0], ["Ni", "3b", 0, 0, 0.5], ["F", "18f", 0.0193, 0.3086, 0.5789]], "relaxed_in": "r²SCAN+U (U = 2.4 eV on Ni)", "starting_structure": "a calculated one from the Materials Project"}, "values": {"r²SCAN_gap_without_the_coupling_eV": 2.13, "r²SCAN_gap_with_the_coupling_eV": 2.13, "valence_top_at": "zone-boundary point k = (0, 0.5, 1)", "conduction_bottom_at": "zone-boundary point k = (0, 0.5, 1)", "valence_spin_splitting_meV": 0, "valence_spin_splitting_coefficient_α_eV_Å": 0, "conduction_spin_splitting_meV": 0, "conduction_spin_splitting_coefficient_α_eV_Å": 0}, "ground_state": {"method": "r²SCAN+U", "program": "dft", "energy_above_hull_meV_per_atom": 0, "magnetic_order": "none"}, "notes_on_the_results": {"notes": ["Without the coupling, neither edge is a threefold level that lies clear of the other bands, so no split-off energy is given."]}, "run_times": {"this_property": ["r²SCAN single point, 2 runs (8 atoms): 6 s (100 k-points) and 8 s (448 k-points) on 4 vCPUs (AMD EPYC).", "r²SCAN single point with band energies, 3 runs (8 atoms, 100 k-points): from 5 s (bands at 45 k-points) to 10 s (bands at 145 k-points) on 4 vCPUs (AMD EPYC), summing to 22 s.", "r²SCAN+SOC single point with band energies (8 atoms, 100 k-points, with a search for the band edges over many further k-points): 10 s on 16 vCPUs (AMD EPYC).", "Together these used 5.1 vCPU-minutes."]}}